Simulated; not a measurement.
{"formula": "Sc8CN3", "space_group": "R-3m", "property": "Bader charges", "method": {"name": "r²SCAN, with Bader's analysis of the density", "program": "our DFT code", "known_error": "In our tests on over 100 crystals, our DFT code's and VASP's mean charges of an element differed by 0.01 e in the median, and by about 0.3 e at most, in perchlorates, where our DFT code's match a calculation with all the electrons."}, "notes": ["A Bader charge is not an oxidation state: in a salt it's usually smaller, and in an alloy it also counts how the atoms share the space.", "Our own script averages the atoms' charges, and gives any maximum of the density on a bond between two like atoms of a non-metal or metalloid to those atoms.", "Electrons between the atoms, as in an electride, count as an atom's unless the density has a maximum there."], "structure": {"cell": {"a": 6.489, "c": 16.127}, "sites": [["Sc", "6c", 0, 0, 0.2579], ["Sc", "18h", 0.1657, 0.8343, 0.5906], ["C", "3a", 0, 0, 0], ["N", "9e", 0.5, 0, 0]], "relaxed_in": "r²SCAN", "starting_structure": "a calculated one from the Alexandria database"}, "values": {"mean_charges_e": {"Sc": 1.4, "C": -2.39, "N": -2.06}, "mean_basin_volumes_Å3": {"Sc": 13.3, "C": 18.2, "N": 15.3}, "electrons_outside_the_atoms_per_formula_unit": 2.64}, "ground_state": {"method": "r²SCAN", "program": "our DFT code", "energy_above_hull_meV_per_atom": 25, "magnetic_order": "none"}, "notes_on_the_results": {"notes": ["The density has maxima away from the nuclei, whose 2.64 electrons per formula unit belong to no atom.", "The basins leave out 13% of the cell, where the density is under 0.001 electrons per bohr³ or belongs to no atom."]}, "run_times": {"this_property": ["Our DFT code, r²SCAN single point with Bader charges (12 atoms, 448 k-points): 23 s on 4 vCPUs (AMD EPYC)."]}}